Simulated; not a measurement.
{"formula": "NbMoCo6", "space_group": "P-6m2", "property": "orbital make-up of the electronic states", "method": {"name": "r²SCAN, with Löwdin's projections of the states", "program": "our DFT code", "known_error": "In our tests on 61 crystals, our DFT code and VASP agreed within 0.05 eV on a centre and 1 point on a share nine times in ten, but another choice of orbitals often changes a share by 10 to 60% of itself, and typically moves a centre by 0.1 eV, or by 0.3 for an early metal's d and 0.7 for a metal's p."}, "notes": ["Our DFT code projects the states on free atoms' orbitals, made orthogonal by Löwdin's method, and our own script averages over energy, so counts and shares are approximate.", "A shell's centre is the mean energy of the middle 80% of its filled states, over all its element's atoms, and its marks are the means around their 10% and 90% points. Its count includes its share of the bonds, so a formally empty shell has one too.", "Energies are from the Fermi level, and states are counted down to −12 eV, or −17 for Nb 4d and Mo 4d. A shell may have gaps between its marks, so its centre is a mean and needn't be a level. Weight in a distant band can pull a mark far out, and the centre too.", "Densities of states are of both spins, and are converged to about 5%, except beside narrow peaks and in dips. Those at the Fermi level are averaged over about 0.1 eV, so beside a steep edge they take in its tail.", "The rest of the states lies in shells that aren't named, such as most elements' outer s, or in no orbital, as between the atoms. Most metals' empty p shells aren't projected on, so their neighbours' counts and shares take in part of that weight.", "The remaining notes are on the crystal's structure and ground state.", "r²SCAN puts the magnetic metals Cr, Fe and Co too low in energy beside many of their compounds, so one that has been made can seem unstable, most of all where that element is among its competing phases.", "r²SCAN can give a metal moments that are too large, or that the real one lacks, and can choose the wrong order."], "caution": "The crystal's structure or ground state is in some doubt; see the notes after the results.", "structure": {"cell": {"a": 5.095, "c": 4.101}, "sites": [["Nb", "1a", 0, 0, 0], ["Mo", "1d", "1/3", "2/3", 0.5], ["Co", "3j", 0.5044, 0.4956, 0], ["Co", "3k", 0.8254, 0.1746, 0.5]], "relaxed_in": "r²SCAN", "starting_structure": "a guess, made by putting other elements into a known structure and scaling its cell"}, "values": {"filled_shells": {"Nb 4d": {"electrons_per_atom": 4.4, "centre_eV": -3.28, "lower_mark_eV": -5.2, "upper_mark_eV": -1.1}, "Mo 4d": {"electrons_per_atom": 5.3, "centre_eV": -3.42, "lower_mark_eV": -5.2, "upper_mark_eV": -1.2}, "Co 3d": {"electrons_per_atom": 7.9, "centre_eV": -2.13, "lower_mark_eV": -4.2, "upper_mark_eV": -0.7}}, "states_at_the_fermi_level_per_eV_per_atom": 0.38, "mean_states_per_eV_per_atom_in_ranges_from_the_fermi_level": {"−1.5 to 0 eV": 1.62, "−0.3 to 0 eV": 0.32, "0 to 0.3 eV": 0.65, "0 to 1.5 eV": 0.95}, "shares_at_the_fermi_level_percent": {"Co 3d": 76, "Mo 4d": 9, "Nb 4d": 4, "the rest": 12}, "states_at_the_fermi_level_per_eV_per_atom_of_its_element": {"Nb 4d": 0.12, "Mo 4d": 0.26, "Co 3d": 0.38}}, "ground_state": {"method": "r²SCAN", "program": "our DFT code", "energy_above_hull_meV_per_atom": 87, "magnetic_order": "ferromagnetic", "kind_of_order_is_decided_in_this_method": false}, "notes_on_the_results": {"notes": ["Within 1.5 eV of the Fermi level the density of states, per eV and atom and averaged over about 0.1 eV, is highest (2.35) at −1.10 eV. Within 1.5 eV of the Fermi level it is lowest (0.29) at −0.10 eV.", "The remaining notes are on the crystal's structure and ground state.", "The magnetic order is undecided, since the lowest states are too close to rank with confidence."]}, "run_times": {"this_property": ["Our DFT code, r²SCAN single point with density of states (8 atoms, 576 k-points, 3,600-point k-mesh for the density of states, spin-polarised): 47 s on 16 vCPUs (AMD EPYC)."]}}